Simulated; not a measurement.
{"formula": "FeInO3", "space_group": "P6_3/mmc", "property": "band gap", "method": {"name": "HSE06, without phonons or spin–orbit coupling", "program": "dft", "known_error": "In our tests on 44 magnetic insulators of 3d metals, HSE06 missed the measured gap, mostly an edge of absorption, by 0.7 eV on average, and was usually too wide."}, "notes": ["Whether the gap is direct is judged in the zone of the magnetic cell, which is 4 times as large as the crystal's primitive cell and folds its bands.", "Excitations within a partly filled d shell can absorb light far below this gap.", "HSE06 with spin–orbit coupling isn't set up here for magnets.", "Spin–orbit coupling, which is left out, may change this gap.", "The remaining notes are on the crystal's structure and ground state.", "r²SCAN+U can choose the wrong magnetic order, or give one to a crystal that really has none."], "caution": "The crystal's structure or ground state is in some doubt; see the notes after the results.", "values": {"band_gap_eV": 3.07, "gap_type": "indirect", "least_direct_gap_eV": 3.11, "band_gap_with_spin_orbit_eV": null, "sizes_of_the_largest_moments_within_atomic_spheres_μB": {"Fe": 3.89}}, "structure": {"cell": {"a": 3.342, "c": 12.221}, "sites": [["Fe", "2c", "1/3", "2/3", 0.25], ["In", "2a", 0, 0, 0], ["O", "2b", 0, 0, 0.25], ["O", "4f", "1/3", "2/3", 0.0856]], "relaxed_in": "r²SCAN+U (U = 2.5 eV on Fe)", "starting_structure": "a measured one from the Crystallography Open Database"}, "ground_state": {"method": "r²SCAN+U", "program": "dft", "energy_above_hull_meV_per_atom": 12, "band_gap_eV": 2.03, "magnetic_order": "antiferromagnetic"}, "notes_on_the_results": {"notes": ["The remaining notes are on the crystal's structure and ground state.", "A non-collinear magnetic order, of which none was calculated, is likely to be lower.", "In its magnetic order, a distortion shifts atoms by up to 0.02 Å, which is averaged out in the structure that is given."]}, "run_times": {"this_property": ["HSE06 single point (40 atoms, 18 k-points, spin-polarised): 8.1 min on 16 vCPUs (Intel Xeon)."]}}